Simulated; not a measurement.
{"property": "binding energies and charge levels of a defect pair", "host": "4H-SiC", "formula": "SiC", "space_group": "P6_3mc", "defect": "O on a site of C next to Ti on a site of Si", "symbol": "O_C–Ti_Si", "method": "The defects' values and the gaps are calculated by DFT, and not measured. The main ones are the hybrid HSE06's, with r²SCAN's beside them where those were obtained. The program is the DFT code, a plane-wave PAW code, at 420 eV, with one mean-value k-point in each supercell. In every functional the cell is held at r²SCAN's lattice, and the host's sites and the distances between them are r²SCAN's. At each charge r²SCAN relaxed many starts in the small cell (sites, bonds made or broken, spins and random moves), and the best of those in the main cell. HSE06 then relaxed the best few at the charges that might be stable, with further starts where a carrier might settle on one atom. In the main cell the lowest states' energies add r²SCAN's change from that k-point to a 2×2×2 mesh. Charged cells have Kumagai and Oba's correction (Phys. Rev. B 89, 195205), by our own code, with the static permittivity. Band edges are the perfect crystal's in the same functional, a hybrid's from a coarse mesh plus r²SCAN's change to a fine one, and they aren't shifted to the measured gap. As a check of the size, r²SCAN's lowest structures were relaxed again in the large cell. There is no spin–orbit coupling, dispersion term or vibrational energy. Each run's spin is collinear and fixed. Open shells with no net spin were tried only on dangling bonds in a covalent crystal, or where some moments had turned over by themselves. Holes on separate anions were mostly tried only with parallel spins, so their net spin is undecided.", "known_error": "Against 60 measured levels of pairs, most of them in Si and none a deep one in an oxide, this method's HSE06 missed by 0.09 eV on average and by at most 0.42, so close levels or spins may be in the wrong order, and 14 of the 60 came out metastable or at or beyond a band's edge. Against 18 measured binding energies HSE06 missed by 0.21 eV on average and by at most 0.74, nearly always binding too strongly. Other functionals' values weren't checked against measurements. Levels in wide-gap oxides and nitrides are probably less sure, since they move with the share of exact exchange. The large cell moved about 95% of r²SCAN's levels and bindings by 0.09 eV or less, though it tends to move a layered host's further. Searching 61 defects again, with three times the random moves, found a lower state in HSE06 for 5 of them, by 0.2 to 0.5 eV, and at 7 of 183 stable charges.", "definitions": "The two parts are nearest neighbours of their kinds of site, and an interstitial lies beside its partner or on an atom beside it. A binding energy is the separate parts' energy less the pair's, so it's positive where they attract. At a fixed charge the parts share it in the cheapest way that their counted states allow, which may leave a hole (h⁺) or an electron (e⁻) to the crystal. At a given Fermi level each has its own stable charge, and electrons come and go at that level. A neutral defect is the lowest of its neutral state and its charged ones with their carriers given to the crystal, at the band's edge or self-trapped. Each charge has the lowest sites, shape and spin that were found for it, so a level may join states on unlike sites. Levels are thermodynamic. Stable charges, structures and unlabelled values are HSE06's. A level at or just beyond an edge is of a localised state, and may lie inside the real gap, above all where HSE06's is too narrow. Another functional's values are for the same charges, from its own valence band, and may lie outside its own gap. They're left out where no such state was obtained in it, or its lowest isn't counted. A state isn't counted if a carrier has over 30% of its weight spread on the far half of the atoms, so shallow, hydrogen-like levels are missing, and such a donor or acceptor shows as charged across the gap. Nor is one in which the host breaks down at an extreme charge, by joining its anions with more holes than the parts bring or by further atoms leaving their sites, though most that have a milder charge's shape do count, as do most pairs with v_O at +2. Such states weren't searched in full. A state's energy is its cell's less the perfect cell's, with its electrons exchanged at the valence band's top and no reservoir for its atoms. Its nearest atoms are in Å from its middle. An atom's moment is the spin in its share of the cell, which can be a neighbour's dangling bond's. A small v is a vacancy.", "notes_with_values_in_HSE06_unless_they_name_another_method": ["Some of these results are doubtful; see the notes after them."], "band_gap_eV": {"HSE06": 3.14, "r2SCAN": 2.6}, "binding_energies": {"at_fixed_charge": [{"reaction": "O_C(+2) + Ti_Si(0) → O_C–Ti_Si(+2)", "binding_eV": {"HSE06": 0.89, "r2SCAN": 0.89, "r2SCAN_in_the_large_cell": 0.9}}, {"reaction": "O_C(+1) + Ti_Si(0) → O_C–Ti_Si(+1)", "binding_eV": {"HSE06": 1.44, "r2SCAN": 1.21, "r2SCAN_in_the_large_cell": 1.21}}, {"reaction": "O_C(0) + Ti_Si(0) → O_C–Ti_Si(0)", "binding_eV": {"HSE06": 1.49, "r2SCAN": 1.49, "r2SCAN_in_the_large_cell": 1.49}}, {"reaction": "O_C(0) + Ti_Si(-1) → O_C–Ti_Si(-1)", "binding_eV": {"HSE06": 1.89, "r2SCAN": 1.91, "r2SCAN_in_the_large_cell": 1.88}}], "by_fermi_level_in_HSE06": [{"fermi_level": "the valence band's top", "reaction": "O_C(+2) + Ti_Si(0) → O_C–Ti_Si(+2)", "binding_eV": {"HSE06": 0.89}}, {"fermi_level": "mid-gap", "reaction": "O_C(+2) + Ti_Si(0) → O_C–Ti_Si(+2)", "binding_eV": {"HSE06": 0.89}}, {"fermi_level": "the conduction band's bottom", "reaction": "O_C(0) + Ti_Si(-1) → O_C–Ti_Si(-1)", "binding_eV": {"HSE06": 1.89}}], "between_neutral_defects_in_HSE06": {"binding_eV": {"HSE06": 1.49}, "with_their_carriers_in_the_crystal": []}, "further_apart_in_r2SCAN": {"charge": 2, "about": "Some pairings beyond nearest neighbours, on the nearest pair's kinds of site, each relaxed once at its spin, with no search. A negative energy means that it's bound more strongly.", "pairings": [{"sites_apart_Å": 3.61, "energy_above_the_nearest_pair_eV": {"r2SCAN": 0.87}}]}}, "stable_charges_in_HSE06": [2, 1, 0, -1], "charge_transition_levels": [{"transition": "(+2/+1)", "above_valence_band_eV": {"HSE06": 1.57, "r2SCAN": 1.36, "r2SCAN_in_the_large_cell": 1.37}, "below_conduction_band_in_HSE06_eV": 1.57}, {"transition": "(+1/0)", "above_valence_band_eV": {"HSE06": 2.28, "r2SCAN": 1.68, "r2SCAN_in_the_large_cell": 1.67}, "below_conduction_band_in_HSE06_eV": 0.86}, {"transition": "(0/-1)", "above_valence_band_eV": {"HSE06": 2.62, "r2SCAN": 2.33, "r2SCAN_in_the_large_cell": 2.33}, "below_conduction_band_in_HSE06_eV": 0.52}], "parts_alone": {"O_C": {"stable_charges_in_HSE06": [2, 1, 0], "charge_transition_levels": [{"transition": "(+2/+1)", "above_valence_band_eV": {"HSE06": 2.12, "r2SCAN": 1.69, "r2SCAN_in_the_large_cell": 1.68}, "below_conduction_band_in_HSE06_eV": 1.02}, {"transition": "(+1/0)", "above_valence_band_eV": {"HSE06": 2.33, "r2SCAN": 1.97, "r2SCAN_in_the_large_cell": 1.96}, "below_conduction_band_in_HSE06_eV": 0.81}]}, "Ti_Si": {"stable_charges_in_HSE06": [0, -1], "charge_transition_levels": [{"transition": "(0/-1)", "above_valence_band_eV": {"HSE06": 3.02, "r2SCAN": 2.75, "r2SCAN_in_the_large_cell": 2.72}, "below_conduction_band_in_HSE06_eV": 0.12}]}}, "states": [{"method": "HSE06, with r²SCAN's change to the finer mesh in its energy", "charge": 2, "stable_for_fermi_levels_eV": [0.0, 1.57], "net_spin_μB": 0, "structure": "One O lies on a 4-fold site of C, with 3 Si at 1.95 to 1.97 Å and 1 Ti at 2.04 Å. One Ti lies on a 4-fold site of Si, with 3 C at 1.96 to 2.00 Å and 1 O at 2.04 Å. Those two atoms are 2.04 Å apart.", "energy_eV": {"HSE06": -2180.494}, "of_which_Kumagai_Oba_correction_eV": 0.796, "nearest_atoms": ["O 0.84 0.49 -0.30", "Ti -0.84 -0.49 0.30", "Si 0.69 2.29 0.42", "Si 2.33 -0.54 0.42", "C -2.50 0.41 -0.25", "C -0.89 -2.37 -0.25", "Si 0.70 0.41 -2.27", "C -0.89 -0.51 2.30"], "next_state_found": {"method": "HSE06, with r²SCAN's change to the finer mesh in its energy", "higher_by_eV": {"HSE06": 0.16}, "net_spin_μB": 0, "structure": "One O lies on a 4-fold site of C, with 3 Si at 1.97 Å and 1 Ti at 2.02 Å. One Ti lies on a 4-fold site of Si, with 3 C at 1.97 Å and 1 O at 2.02 Å. Those two atoms are 2.02 Å apart."}}, {"method": "HSE06, with r²SCAN's change to the finer mesh in its energy", "charge": 1, "stable_for_fermi_levels_eV": [1.57, 2.28], "net_spin_μB": 1, "structure": "One O lies 0.30 Å from a 4-fold site of C, with 3 Si at 1.91 to 1.92 Å and 1 Ti at 2.13 Å. One Ti lies on a 4-fold site of Si, with 3 C at 2.00 to 2.13 Å and 1 O at 2.13 Å. Those two atoms are 2.13 Å apart. Its largest moments, in μB, are 0.85 on Ti.", "energy_eV": {"HSE06": -2178.923}, "of_which_Kumagai_Oba_correction_eV": 0.232, "nearest_atoms": ["O 0.89 0.51 -0.26", "Ti -0.89 -0.51 0.26", "Si 2.30 -0.54 0.48", "Si 0.69 2.26 0.48", "Si 0.70 0.40 -2.17", "C -2.58 0.46 -0.20", "C -0.89 -2.47 -0.21", "C -0.90 -0.52 2.39"], "next_state_found": {"method": "HSE06, with r²SCAN's change to the finer mesh in its energy", "higher_by_eV": {"HSE06": 0.24}, "net_spin_μB": 1, "structure": "One O lies on a 4-fold site of C, with 3 Si at 1.91 to 1.94 Å and 1 Ti at 2.17 Å. One Ti lies on a 4-fold site of Si, with 3 C at 1.99 to 2.05 Å and 1 O at 2.17 Å. Those two atoms are 2.17 Å apart. Its largest moments, in μB, are 0.85 on Ti."}}, {"method": "HSE06, with r²SCAN's change to the finer mesh in its energy", "charge": 0, "stable_for_fermi_levels_eV": [2.28, 2.62], "net_spin_μB": 0, "structure": "One O lies 0.69 Å from a 4-fold site of C, with 2 Si at 1.69 Å and 1 Ti at 2.09 Å. One Ti lies 0.40 Å from a 4-fold site of Si, with 3 C at 1.99 to 2.23 Å and 1 O at 2.09 Å. Those two atoms are 2.09 Å apart.", "energy_eV": {"HSE06": -2176.642}, "of_which_Kumagai_Oba_correction_eV": 0, "nearest_atoms": ["O 0.90 0.52 0.13", "Ti -0.90 -0.52 -0.13", "Si 2.18 -0.57 0.36", "Si 0.60 2.17 0.36", "C -1.03 -2.47 -0.46", "C -2.66 0.34 -0.46", "C -0.99 -0.57 2.09", "Si 0.36 0.21 -2.38", "C 0.52 2.11 2.20", "C 2.09 -0.60 2.20"], "next_state_found": {"method": "HSE06, with r²SCAN's change to the finer mesh in its energy", "higher_by_eV": {"HSE06": 0.07}, "net_spin_μB": 0, "structure": "One O lies 0.72 Å from a 4-fold site of C, with 2 Si at 1.70 to 1.72 Å and 1 Ti at 2.02 Å. One Ti lies on a 4-fold site of Si, with 3 C at 1.99 to 2.13 Å and 1 O at 2.02 Å. Those two atoms are 2.02 Å apart."}}, {"method": "HSE06, with r²SCAN's change to the finer mesh in its energy", "charge": -1, "stable_for_fermi_levels_eV": [2.62, 3.14], "net_spin_μB": 1, "structure": "One O lies 0.76 Å from a 4-fold site of C, with 2 Si at 1.69 Å and 1 Ti at 2.03 Å. One Ti lies 0.46 Å from a 4-fold site of Si, with 1 O at 2.03 Å, 3 C at 2.07 to 2.30 Å and 1 Si at 2.61 Å. Those two atoms are 2.03 Å apart. Its largest moments, in μB, are 0.83 on Ti.", "energy_eV": {"HSE06": -2174.025}, "of_which_Kumagai_Oba_correction_eV": 0.095, "nearest_atoms": ["O 0.87 0.50 0.17", "Ti -0.87 -0.50 -0.17", "Si 2.13 -0.61 0.34", "Si 0.54 2.14 0.34", "C -2.74 0.31 -0.50", "C -1.10 -2.53 -0.50", "C -1.05 -0.60 2.12", "C 0.46 2.09 2.18", "C 2.04 -0.64 2.18", "Si 0.32 0.18 -2.40"], "next_state_found": {"method": "HSE06", "higher_by_eV": {"HSE06": 0.93}, "net_spin_μB": 3, "structure": "One Ti lies 0.31 Å from a 4-fold site of Si, with 1 O at 2.06 Å and 3 C at 2.09 to 2.20 Å. One O lies 0.59 Å from a 4-fold site of C, with 2 Si at 1.70 to 1.72 Å and 1 Ti at 2.06 Å. Those two atoms are 2.06 Å apart. Its largest moments, in μB, are 1.52 on Ti, 0.42 on Si and 0.18 on O."}}, {"method": "HSE06, with r²SCAN's change to the finer mesh in its energy", "charge": -2, "stable_for_fermi_levels_eV": null, "net_spin_μB": 2, "structure": "One O lies 0.82 Å from a 4-fold site of C, with 2 Si at 1.65 to 1.69 Å and 1 Ti at 2.04 Å. One Ti lies 0.44 Å from a 4-fold site of Si, with 1 O at 2.04 Å, 3 C at 2.09 to 2.28 Å and 1 Si at 2.61 Å. Those two atoms are 2.04 Å apart. Its largest moments, in μB, are 1.12 on Ti and 0.12 on Si.", "energy_eV": {"HSE06": -2170.343}, "of_which_Kumagai_Oba_correction_eV": 0.514}], "search": {"charges_tried": [-2, -1, 0, 1, 2, 3, 4], "r2SCAN_relaxations_in_the_small_cell": 432, "r2SCAN_relaxations_in_the_main_cell": 41, "HSE06_relaxations": 24}, "host_crystal": {"lattice": "relaxed in r²SCAN", "primitive_cell_Å": ["3.0775 0.0000 0.0000", "-1.5388 2.6652 0.0000", "0.0000 0.0000 10.0765"], "atoms_Å": ["Si 0.0000 0.0000 10.0762", "Si 0.0000 0.0000 5.0380", "Si 0.0000 1.7768 2.5194", "Si 1.5388 0.8884 7.5577", "C 0.0000 0.0000 1.8885", "C 0.0000 0.0000 6.9268", "C 0.0000 1.7768 4.4143", "C 1.5388 0.8884 9.4526"], "static_permittivity_in_r2SCAN_xx_yy_zz": [9.7, 9.7, 10.4], "supercells": {"small": {"atoms": 96, "nearest_image_Å": 10.7}, "main": {"atoms": 160, "nearest_image_Å": 12.3, "matrix": [[0, 4, 0], [2, -1, -1], [-5, -2, 0]], "k_point": [0.188, 0.145, 0.25]}, "large": {"atoms": 320, "nearest_image_Å": 15.9}}}, "notes_on_the_results": {"notes_with_values_in_HSE06_unless_they_name_another_method": ["O_C–Ti_Si(0) has another spin within 0.1 eV, so its spin is undecided."]}, "run_times": ["search of many r²SCAN relaxations, four at a time, in the small cell, 10 runs (96 atoms): 631 to 2,266 s each on 16 vCPUs (AMD EPYC, Intel Xeon).", "r²SCAN relaxation, in the main cell, 43 runs: 28 to 254 s each on 8 vCPUs (AMD EPYC, Intel Xeon).", "HSE06 band edges, in the primitive cell (8 atoms): 8 s on 32 vCPUs (AMD EPYC).", "r²SCAN band edges, in the primitive cell, 2 runs (8 atoms): 6 to 10 s each on 32 vCPUs (AMD EPYC).", "HSE06 relaxation, in the main cell, 25 runs: 5 to 18 s each on one H100.", "r²SCAN single point, in the main cell on 2×2×2 k-points, 30 runs: 29 to 98 s each on 16 vCPUs (AMD EPYC, Intel Xeon).", "r²SCAN single point, in the main cell, 11 runs: 22 to 55 s each on 8 vCPUs (AMD EPYC, Intel Xeon).", "r²SCAN relaxation, in the large cell: 31 s on 32 vCPUs (AMD EPYC).", "r²SCAN relaxation, in the large cell, 4 runs: 4 to 7 s each on one H100."]}